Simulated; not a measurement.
{"formula": "GdCBr", "space_group": "C2/m", "property": "surface energy and work function", "of": {"face": "(0 0 1)", "termination": "Br, with Gd at 1.88 Å beneath it as cut"}, "method": {"name": "r²SCAN+rVV10 on a slab", "program": "dft", "known_error": "In our r²SCAN tests on four faces of Fe and Ni, work functions were 0.25 to 1.0 eV too low, and Fe's mean surface energy matched measurement; other magnets' are untested."}, "notes": ["The slab was started in the crystal's magnetic order, and no other was tried at the face.", "The surface stress is rough: in our test on one face of a metal, it went from 0.8 to 1.9 N/m with the mesh and the thickness.", "Layers, chains or molecules can stay where the learned potential left them, with forces under the limit, so the outer atoms' moves are unsure.", "The moments are sizes, for each element's outermost atoms, however deep those lie. Each is within a sphere whose radius is about 0.4 of its atom's shortest bond, so a change in that bond at the face changes the value by that alone.", "The cut breaks no bond between nearest neighbours.", "The remaining notes are on the crystal's structure and ground state.", "Without a U, r²SCAN+rVV10 can turn an insulating oxide or halide with moments into a metal."], "caution": "The crystal's structure or ground state is in some doubt; see the notes after the results.", "values": {"surface_energy_J_per_m2": 0.12, "cleavage_energy_meV_per_A2": 14.7, "work_function_eV": 4.63, "tensile_surface_stress_averaged_over_directions_N_per_m": 0.0, "outer_atoms_move_out_from_slab_middle_A": {"Br": 0.01}, "moment_within_spheres_of_topmost_atoms_μB": {"Gd": 6.9}, "their_moment_within_spheres_in_the_crystal_μB": {"Gd": 6.9}}, "structure": {"cell": {"a": 7.033, "b": 3.83, "c": 9.888, "beta": 94.62}, "sites": [["Gd", "4i", 0.144, 0, 0.1496], ["C", "4i", 0.4257, 0, 0.0373], ["Br", "4i", 0.1761, 0, 0.6598]], "relaxed_in": "r²SCAN+rVV10", "starting_structure": "a calculated one from the Materials Project", "slab": {"atoms": 24, "thickness_A": 19.7, "surface_cell": {"a": 3.83, "b": 7.03, "gamma": 90.0}}}, "ground_state": {"method": "r²SCAN+rVV10", "program": "dft", "energy_above_hull_meV_per_atom": 0, "magnetic_order": "antiferromagnetic"}, "notes_on_the_results": {"notes": ["The slab is bare and stoichiometric. A learned potential (PET-OMat, with Tb for Gd) chose its cut and starting positions, from which r²SCAN+rVV10 relaxed it. A reconstruction may have been missed, and no other thickness was tried.", "The remaining notes are on the crystal's structure and ground state.", "r²SCAN+rVV10 can choose the wrong magnetic order in a metal."]}, "run_times": {"this_property": ["The learned potential PET-OMat, first guess at the structure, which DFT may not use (12 atoms): 12 s on 4 vCPUs (AMD EPYC).", "The learned potential PET-OMat, screening and relaxations of candidate slabs (at most 96 atoms, 14 faces): 5.2 min on 16 vCPUs (AMD EPYC).", "r²SCAN+rVV10 relaxation in a fixed cell (24 atoms, 60 k-points, spin-polarised, cell with vacuum, 4 steps): 53 s on 16 vCPUs (Intel Xeon).", "r²SCAN+rVV10 single point, 2 runs (spin-polarised): 45 s (12 atoms, 840 k-points) and 71 s (24 atoms, 120 k-points, cell with vacuum) on 16 vCPUs (Intel Xeon).", "Together these used 2.1 vCPU-hours."]}}